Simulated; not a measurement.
{"formula": "Te2Se", "space_group": "R3m", "property": "refractive index and optical absorption", "method": {"name": "r²SCAN with spin–orbit coupling, by independent particles, with the shift that would give HSE06's gap without the coupling, and without excitons, local fields or phonons", "program": "dft", "known_error": "In our tests it missed 15 measured gaps of compounds of Tl, Pb or Bi by 0.4 eV on average, mostly too low, and eight refractive indices were 4% too high."}, "notes": ["Each transition is smeared by 0.1 eV, which limits how well an onset is placed.", "Local fields would lower the index and the absorption most for light polarised perpendicular to its layers. In our tests on four layered semiconductors, that index less the one within the layers was 0.2 to 0.6 too high, so a large birefringence may be half the real one, and a small one many times too small or of the wrong sign.", "The remaining notes are on the crystal's structure and ground state.", "Without spin–orbit coupling, a narrow gap in r²SCAN+rVV10 of a compound of Sb, Te, Hg or Tl can be too wide as well as too narrow.", "With spin–orbit coupling a gap in r²SCAN+rVV10 is usually too narrow, so it needn't be nearer the real one than the gap without."], "values": {"refractive_index_at_long_wavelengths": 5.2, "electronic_permittivity": 27.0, "refractive_index_at_589_nm": 5.87, "refractive_index_at_589_nm_by_polarisation": {"across c": 5.45, "along c": 6.83}, "birefringence_at_long_wavelengths": 0.641, "birefringence_at_589_nm": 1.376, "abbe_number": null, "onset_of_direct_absorption_at_1_per_μm_eV": 0.7, "onset_above_band_gap_eV": 0.23, "onset_of_direct_absorption_at_10_per_μm_eV": 1.02, "direct_absorption_at_589_nm_per_μm": 74, "efficiency_of_an_ideal_solar_cell_0.5_μm_thick_by_direct_absorption_percent": 11.7}, "structure": {"cell": {"a": 4.064, "c": 19.471}, "sites": [["Te", "3a", 0, 0, 0], ["Te", "3a", 0, 0, 0.237], ["Se", "3a", 0, 0, 0.4878]], "relaxed_in": "r²SCAN+rVV10", "starting_structure": "a calculated one from the Open Quantum Materials Database"}, "ground_state": {"method": "r²SCAN+rVV10", "program": "dft", "energy_above_hull_meV_per_atom": 61, "magnetic_order": "none"}, "notes_on_the_results": {"notes": ["Every transition is moved up by 0.14 eV, which without the coupling would make the least direct gap 0.97 eV, as in HSE06. The coupling narrows r²SCAN's least direct gap by 0.36 eV, to 0.47 eV, which the shift makes 0.61 eV. It narrows r²SCAN's band gap by 0.29 eV, and the same change turns the 0.76 eV in HSE06 into 0.47 eV.", "Some polarisation reaches 1 per μm at 0.68 eV, and at 0.80 eV all of them do, a spread of 0.13 eV. By axis, it is first reached at 0.68 eV across c and 0.80 eV along c.", "Up to 8 eV, the mean ε₂, smoothed, has peaks of 42 at 2.2 eV and 3.5 at 6.1 eV.", "Light of 589 nm lies above the direct gap, so the index there is the real part of a complex one, which we haven't tested and which can change fast with the wavelength. The mean index doesn't rise from 656 nm to 486, where it is 6.17 and 4.65, so it has no Abbe number.", "Sunlight (AM1.5G) offers 66.8 mA/cm² above the band gap of 0.47 eV, of which a film 500 nm thick on a mirror, with no reflection at its front, absorbs 59.6 by direct transitions. With only the radiative loss of a perfect absorber with that gap, a film's efficiency would be 11.7%.", "Without the coupling, by the same functional and shift, absorption would reach 1 per μm at 1.00 eV, which is 0.24 eV above its band gap of 0.76 eV; at 589 nm the absorption would be 64 per μm and the index 6.13; a film's efficiency would be 21.3%.", "The onsets share the error of HSE06's gap. In our tests on 27 semiconductors to which it gave under 1 eV, HSE06 missed the measured gap by 0.2 eV on average.", "The remaining notes are on the crystal's structure and ground state.", "The crystal lies 61 meV per atom above another structure of this formula, one from our own calculations in space group C2, whose strongest bonds, judged by their lengths, form chains."]}, "run_times": {"this_property": ["r²SCAN single point, 2 runs (3 atoms): 3 s (108 k-points) and 8 s (500 k-points) on 4 vCPUs (AMD EPYC).", "r²SCAN single point with band energies, 3 runs (3 atoms, 256 k-points): from 7 s (bands at 152 k-points) to 9 s (bands at 69 k-points) on 4 vCPUs (AMD EPYC), summing to 23 s.", "HSE06 single point with band energies (3 atoms, 196 k-points, bands at 5 k-points): 18 s on 16 vCPUs (AMD EPYC).", "r²SCAN+SOC single point with band energies (3 atoms, 196 k-points, with a search for the band edges over many further k-points): 12 s on 4 vCPUs (AMD EPYC).", "r²SCAN+SOC single point with independent-particle optics (3 atoms, 500 k-points, 32,000-point k-mesh for the optics, 34 empty bands): 24 min on 16 vCPUs (AMD EPYC).", "r²SCAN single point with independent-particle optics (3 atoms, 500 k-points, 32,000-point k-mesh for the optics, 17 empty bands): 1.8 min on 16 vCPUs (AMD EPYC).", "r²SCAN single point with independent-particle optics (3 atoms, 392 k-points, 17 empty bands): 83 s on 4 vCPUs (AMD EPYC).", "Together these used 7.1 vCPU-hours."]}}